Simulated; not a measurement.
{"formula": "Sc3Al3C2O5", "space_group": "P6_3/mmc", "property": "electronic permittivity and Born charges", "method": {"name": "HSE06 perturbation theory, with the ions held, on the structure from r²SCAN", "program": "dft", "known_error": "In our tests of HSE06 on 19 crystals without moments, the electronic permittivity was typically 2% from the measured one, and at worst 35% too low."}, "notes": ["The indices and the reflectance, at normal incidence, hold well below the gap and above the vibrations, and the polarisability is by Clausius and Mossotti's relation. A single permittivity is a mean over directions, and the single index and the reflectance follow from the mean electronic permittivity. The principal indices are listed lowest first, and the birefringence is their spread.", "Tensors have x along a and y in the plane of a and b, and a Born tensor is that of the atom at its site's listed position, with a row for each direction of the field. An element's sites are numbered in the structure's order.", "The structure's stability wasn't tested in HSE06."], "caution": "Some of these results are doubtful; see the notes after them.", "values": {"electronic_permittivity": 5.57, "refractive_index": 2.36, "principal_refractive_indices": [2.158, 2.454, 2.454], "birefringence": 0.295, "reflectance_below_the_gap": 0.164, "electronic_polarisability_Å3_per_formula_unit": 20.8, "electronic_permittivity_tensor": [[6.02, 0, 0], [0, 6.02, 0], [0, 0, 4.66]], "born_charges_e": [{"site": "Sc1", "mean": 3.16, "tensor": [[3.9, 0, 0], [0, 3.9, 0], [0, 0, 1.66]]}, {"site": "Sc2", "mean": 4.09, "tensor": [[4.04, 0, 0], [0, 4.04, 0], [0, 0, 4.18]]}, {"site": "Al1", "mean": 3.38, "tensor": [[2.71, 0, 0], [0, 2.71, 0], [0, 0, 4.7]]}, {"site": "Al2", "mean": 2.26, "tensor": [[2.41, 0, 0], [0, 2.41, 0], [0, 0, 1.97]]}, {"site": "C", "mean": -3.29, "tensor": [[-4.0, 0, 0], [0, -4.0, 0], [0, 0, -1.86]]}, {"site": "O1", "mean": -2.31, "tensor": [[-2.09, 0, 0], [0, -2.09, 0], [0, 0, -2.77]]}, {"site": "O2", "mean": -2.61, "tensor": [[-2.34, 0, 0], [0, -2.34, 0], [0, 0, -3.14]]}, {"site": "O3", "mean": -2.56, "tensor": [[-2.37, 0, 0], [0, -2.37, 0], [0, 0, -2.95]]}]}, "structure": {"cell": {"a": 3.253, "c": 31.527}, "sites": [["Sc", "2a", 0, 0, 0], ["Sc", "4f", "1/3", "2/3", 0.1596], ["Al", "2b", 0, 0, 0.25], ["Al", "4f", "1/3", "2/3", 0.5692], ["C", "4f", "1/3", "2/3", 0.0464], ["O", "2c", "1/3", "2/3", 0.25], ["O", "4e", 0, 0, 0.1912], ["O", "4f", "1/3", "2/3", 0.6277]], "relaxed_in": "r²SCAN", "starting_structure": "a calculated one from the Materials Project"}, "ground_state": {"method": "r²SCAN", "program": "dft", "energy_above_hull_meV_per_atom": 20, "magnetic_order": "none"}, "notes_on_the_results": {"notes": ["Where the gap without exact exchange is narrow or closed, as it is here, HSE06's electronic permittivity can be far off.", "The remaining notes are on the crystal's structure and ground state.", "At its size, the gap in r²SCAN is typically 20 to 40% too narrow, by our tests, and can be under half the real one."]}, "run_times": {"this_property": ["HSE06 single point (26 atoms, 49 k-points): 17 s on 16 vCPUs (AMD EPYC).", "HSE06 DFPT permittivity and Born charges with their ground state (26 atoms, 49 k-points, further k-points of its own for the field's response): 1.8 min on 32 vCPUs (AMD EPYC).", "Together these used 63 vCPU-minutes."]}}